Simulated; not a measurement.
{"property": "how strain changes a point defect's energies", "host": "B2 RuAl", "formula": "RuAl", "defect": "Sc on a site of Al", "symbol": "Sc_Al", "method": "Plane-wave PAW DFT, in a supercell of 128 sites with 6×6×6 k-points, Methfessel–Paxton smearing of 0.2 eV and the defect's own symmetry, at 0 K and without vibrations, dispersion or spin–orbit coupling. It started on that site and was rattled and relaxed, and no other site was searched. PBEsol relaxed the atoms to 0.005 eV/Å without strain, and to 0.01 at each strain of the series. r²SCAN and RPBE each moved the atoms again, without strain. Each method has its own lattice and elastic constants, and its cutoff's middle is 390 eV in PBEsol, 450 eV in r²SCAN and 390 eV in RPBE. Each relaxed cell was searched for lower electronic states of that symmetry. A strained one starts from the unstrained structure and magnetic order, so another form may come lower under strain. Dipoles come from the stress less the perfect supercell's, averaged over the defect's own symmetry.", "known_error": "On about 4×4×4 k-points the main method (PBEsol, or RPBE in Fe, Co and Ni) missed 63 measured volumes of solutes and vacancies in elemental metals by just over 25% of their mean size on average, with every clear sign right, which narrowly fails a mark that was set beforehand. It was worst in iron and for both vacancies that were checked, whose contractions came out about twice the measured ones. No compound was checked. The series' departures from straight lines depend on the k-mesh, and are unsure.", "definitions": "Strain and stress are positive in tension. The conventional cell's a lies along x and its b in the plane of x and y, and tensors are listed as xx, yy, zz, yz, xz and xy. The elastic dipole is minus the formation energy's slope in the strain, with the atoms' chemical potentials fixed. The relaxation volume is that energy's slope in the pressure, where 1 Å³ is 6.24 meV/GPa. It's the crystal's change of volume at a fixed number of sites. An atom's listed neighbours are only its nearest, and may leave out bonds that are over about a tenth longer. Under biaxial strain the crystal is a film on the named plane with a free face, and under uniaxial stress a bar along the named direction with free sides, both by linear elasticity.", "notes": [], "host_crystal": {"space_group": "Pm-3m", "a_b_c_Å": {"PBEsol": [2.976, 2.976, 2.976], "r²SCAN": [2.983, 2.983, 2.983], "RPBE": [3.021, 3.021, 3.021]}, "volume_per_atom_Å3": {"PBEsol": 13.18, "r²SCAN": 13.27, "RPBE": 13.79}, "bulk_modulus_GPa": {"PBEsol": 219, "r²SCAN": 221, "RPBE": 194}, "elastic_constants_in_PBEsol_GPa": {"C11": 337, "C12": 160, "C44": 136}}, "structure_in_PBEsol": {"point_group_within_0.04_Å": "m-3m", "in_words": "One Sc has 8 Ru at 2.65 Å and 6 Al at 2.97 Å, and lies on a site of Al, which in the perfect crystal has 8 neighbours at a mean 2.58 Å.", "nearest_atoms_Å": ["Sc 0.00 0.00 0.00", "Ru -1.53 -1.53 -1.53", "Ru -1.53 -1.53 1.53", "Ru 1.53 -1.53 -1.53", "Ru 1.53 -1.53 1.53", "Ru -1.53 1.53 -1.53", "Ru -1.53 1.53 1.53", "Ru 1.53 1.53 -1.53", "Ru 1.53 1.53 1.53", "Al 0.00 0.00 2.97", "Al 2.97 0.00 0.00", "Al 0.00 0.00 -2.97", "Al 0.00 2.97 0.00", "Al -2.97 0.00 0.00", "Al 0.00 -2.97 0.00"]}, "Bader_charges_and_volumes_in_PBEsol": "Sc +1.37 e and 9.1 Å³; the perfect host's Al +1.95 e and 5.3 Å³; the perfect host's Ru -1.95 e and 21.1 Å³", "elastic_dipole_eV": {"PBEsol": [7.7, 7.7, 7.7, 0.0, 0.0, 0.0], "r²SCAN": [8.5, 8.5, 8.5, 0.0, 0.0, 0.0], "RPBE": [7.8, 7.8, 7.8, 0.0, 0.0, 0.0]}, "relaxation_volume_Å3": {"PBEsol": 5.6, "r²SCAN": 6.2, "RPBE": 6.5}, "slopes_of_the_formation_energy": {"meV_per_%_of_biaxial_strain": {"(0 0 1)": {"PBEsol": -81, "r²SCAN": -91, "RPBE": -83}}, "meV_per_%_of_strain_under_uniaxial_stress": {"[1 0 0]": {"PBEsol": -27, "r²SCAN": -31, "RPBE": -28}}}, "agreement_of_the_methods": "Each of the defect's volumes and slopes has 3 methods. Of the 3 that aren't close to zero, they agree on every sign, and their range is a median 13% of the largest size.", "series_in_PBEsol": {"hydrostatic_pressure": {"volume_change_%": [-1.5, 0.0, 1.5], "pressure_GPa": [3.41, 0.0, -3.17], "defect": {"change_in_formation_energy_meV": [117, 0, -114], "mean_distance_from_Sc_to_its_8_nearest_Ru_Å": [2.636, 2.651, 2.665]}}, "biaxial_strain_on_(0 0 1)": {"strain_%": [-2.0, -1.0, 0.0, 1.0, 2.0], "stress_GPa": [-7.35, -3.56, 0.0, 3.35, 6.53], "volume_change_per_unit_strain": 1.05, "defect": {"change_in_formation_energy_meV": [171, 83, 0, -78, -150], "mean_distance_from_Sc_to_its_8_nearest_Ru_Å": [2.629, 2.64, 2.651, 2.661, 2.673]}}, "uniaxial_stress_along_[1 0 0]": {"strain_%": [-1.0, 0.0, 1.0], "stress_GPa": [-2.4, 0.0, 2.28], "volume_change_per_unit_strain": 0.36, "defect": {"change_in_formation_energy_meV": [28, 0, -26], "mean_distance_from_Sc_to_its_8_nearest_Ru_Å": [2.647, 2.651, 2.654]}}}, "run_times": ["PBEsol relaxation, in the DFT code (128 atoms): 48 s on 32 vCPUs (AMD EPYC 9755).", "PBEsol relaxation and search for lower states of the perfect supercell, in the DFT code (128 atoms): 69 s on 32 vCPUs (AMD EPYC).", "PBEsol relaxation and search for lower states, in the DFT code (128 atoms): 495 s on 32 vCPUs (Intel Xeon).", "PBEsol relaxations and searches for lower states under strain of the perfect supercell, in the DFT code, 3 runs (128 atoms): 167 to 805 s each on 32 vCPUs (AMD EPYC).", "PBEsol relaxations and searches for lower states under strain, in the DFT code, 3 runs (128 atoms): 442 to 2,217 s each on 32 vCPUs (AMD EPYC, Intel Xeon).", "r²SCAN relaxation and search for lower states of the perfect supercell, in the DFT code (128 atoms): 114 s on 32 vCPUs (AMD EPYC).", "r²SCAN relaxation and search for lower states, in the DFT code (128 atoms): 688 s on 32 vCPUs (Intel Xeon).", "RPBE relaxation and search for lower states of the perfect supercell, in the DFT code (128 atoms): 80 s on 32 vCPUs (AMD EPYC).", "RPBE relaxation and search for lower states, in the DFT code (128 atoms): 397 s on 32 vCPUs (Intel Xeon)."]}